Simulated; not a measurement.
{"formula": "NaPaPuS4", "space_group": "Imma", "property": "effective masses", "method": {"name": "r²SCAN+rVV10 without spin–orbit coupling or phonons, as the bare bands' conductivity masses, averaged over each edge's carriers at 300 K", "program": "The DFT code and BoltzTraP2 26.3.1", "known_error": "Our tests don't cover masses that fail their checks, or that are from a gap under 0.1 eV."}, "notes": ["Values are capped at 50 mₑ. A heavier mass is only rough, and the interpolation's noise can make it far too light.", "In reality an actinide's 5f bands are much changed by spin–orbit coupling and by correlation, which are left out, so the figures for any edge that is made of them are only a rough guide.", "The remaining notes are on the crystal's structure and ground state.", "Few compounds of Pa have been made, so a missing competing phase is likelier than usual.", "A partly filled 5f shell has several states in r²SCAN, and a calculation can end in one that is up to 0.1 eV per atom above the lowest, with another gap and another ranking of the magnetic orders.", "The ground state's moments on protactinium and plutonium are the spins alone, without the orbital moments that spin–orbit coupling brings. The real moments on protactinium and plutonium, and their order, may be quite different, or they may vanish.", "r²SCAN puts the filled 5f levels of protactinium and plutonium too high and the empty ones too low, so the real gap may be much wider than r²SCAN's.", "r²SCAN+rVV10 can choose the wrong magnetic order, or give one to a crystal that really has none."], "caution": "Some of these results are doubtful; see the notes after them.", "values": {"electron_mass_mₑ": null, "hole_mass_mₑ": null}, "structure": {"cell": {"a": 8.234, "b": 8.241, "c": 11.61}, "sites": [["Na", "4e", 0, 0.25, 0.63], ["Pa", "4a", 0, 0, 0], ["Pu", "4c", 0.25, 0.25, 0.25], ["S", "8h", 0, 0.0229, 0.2334], ["S", "8i", 0.2223, 0.25, 0.0078]], "relaxed_in": "r²SCAN+rVV10", "starting_structure": "a calculated one from the Alexandria database"}, "ground_state": {"method": "r²SCAN+rVV10", "program": "dft", "energy_above_hull_meV_per_atom": 97, "magnetic_order": "ferromagnetic", "kind_of_order_is_decided_in_this_method": false}, "notes_on_the_results": {"notes": ["Carrier masses, by BoltzTraP2 on the DFT code's bands in r²SCAN+rVV10 without spin–orbit coupling, whose gap is 0.10 eV. They are averaged over the carriers in all of a band edge's valleys at 300 K, with one relaxation time. Below, k is in the reciprocal axes of the conventional cell. The figures in these notes are only a guide, and aren't given as values.", "Electrons, whose edge lies at the zone-boundary point k = (0, 0, 1): 2.79 mₑ along a, 26.8 along c and 40.0 along b, with a harmonic mean of 7.13. Their density-of-states mass, that of one band with both spins which would hold as many carriers as all their valleys do, is 5.42 mₑ. At the edge's own wavevector, the next band of its spin lies 0.19 eV higher. Among the states within 0.1 eV of the edge, that vertical distance falls to zero. The other spin's edge lies about 0.81 eV higher.", "Holes, whose edge lies at Γ: 6.97 mₑ along b, 18.1 along a and 73 along c, with a harmonic mean of 14.1. Their density-of-states mass, that of one band with both spins which would hold as many carriers as all their valleys do, is 5.29 mₑ. At the edge's own wavevector, the next band of its spin lies 0.13 eV lower. Among the states within 0.1 eV of the edge, that vertical distance falls to about 0.01 eV. The other spin's edge lies about 2.39 eV lower.", "With a gap under 0.1 eV the masses are unsure, since a slight error in the levels could close it, or change a light mass greatly.", "The remaining notes are on the crystal's structure and ground state.", "The magnetic order is undecided, since the lowest states are too close to rank with confidence."]}, "run_times": {"this_property": ["r²SCAN+rVV10 single point with band energies, 6 runs (14 atoms, 384 k-points, spin-polarised): from 1.9 min (bands at 1 k-point) to 6.1 min (bands at 320 k-points) on 16 vCPUs, summing to 22 min.", "BoltzTraP2, band interpolation and Boltzmann transport (14 atoms, 8 bands, 427 irreducible k-points): 5 s on 4 vCPUs (Intel Xeon).", "Together these used 5.9 vCPU-hours."]}}